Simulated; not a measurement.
{"material": "amorphous Si₀.₈Sc₀.₂O₁.₉ on Si", "family": "amorphous insulators on silicon, germanium and other cubic channels", "design": {"channel": "Si", "host": "Si", "guest": "Sc", "share": 0.2, "nitrogen": 0}, "what": "one periodic stack of amorphous Si₀.₈Sc₀.₂O₁.₉ and Si(001), with two interfaces", "formula": "Sc8O92Si120", "method": "A stack is periodic, with two abrupt interfaces on Si(001), and has no native oxide, interlayer, hydrogen or fixed charge. The insulator has just enough extra anions to take the electrons of the faces' cut bonds. The insulator was melted and quenched between the faces by the learned potential PET-MAD, with every mass set to 25 u, under restraints that keep the channel whole, its back bonds free of anions, the anions apart and the film unpolarised. Then r²SCAN relaxed it for up to about eight steps at one k-point, with the channel's inner planes held, and lined up the two sides by the potentials at their atoms. The insulator's edges are medians over 6 cells of the glass alone, which PET-MAD quenched and r²SCAN relaxed. They are from PBE0 with 1/ε∞ of exact exchange, in one snapshot of PET-MAD's zero-point and 300 K vibrations. The channel's edges are HSE06's at r²SCAN's lattice, with the valence edge raised as spin–orbit coupling raises r²SCAN's. The code is our DFT code, but for the channel's lattice and spin–orbit shift and the glass's ε∞, which are VASP's.", "check_against_measurements": {"summary": "This method failed its check, against internal photoemission from one group on 12 channels and photoemission from seven groups on silicon. Between channels, a change in the insulator's conduction edge over the channel's valence edge was 0.68 eV off (root mean square), where 0.5 was allowed and predicting no change gives 0.70. A change of insulator was 0.69 eV off for electrons, against 0.64, and 0.87 for holes, against 0.92. Without silica, both were about twice as far off as predicting no change. Against internal photoemission, the conduction edges of insulators other than silica lay 0.5 eV too low on silicon, on average, and 0.5 eV too high on germanium. Barriers for holes were 0.7 eV too high on average, and Al₂O₃'s and HfO₂'s on silicon 0.9 to 2.3 eV too high. Nine of the alloy channels weren't compared, SiGe among them. The channel's gap, which the barrier for electrons subtracts, is unchecked, as are the density, the permittivity and the bonds.", "properties": {}}, "caveats": ["The potential feels no long-range field, and it sets where the ions near the interface end up, and so the interface's dipole. Melting eight pairs again in r²SCAN moved their mean barriers by up to 0.7 eV, and the standard errors leave that out.", "A stack has a gap if r²SCAN gives it over 0.3 eV at its one k-point. The others are averaged in, and the mean is unsound if they are the majority.", "By our own rule, a cell is partly crystallised if its cations' strongest Bragg peak is over half a perfect crystal's. Glassy ones have 0.15 to 0.4 of it, and some lie between.", "The hybrid's gaps of these glasses can miss those of real films by about 2 eV either way. Silica's is 9.9 eV against a measured 8.9 (Afanas'ev and Stesmans, 2000)."], "against_photoemission": "This very pair wasn't compared. In the check's SiO₂ on Si, the insulator's conduction edge over the channel's valence edge is 0.11 eV below the median of 3 series of measurements (whose values span 0.2 eV), and the barrier for holes is 1.13 eV above the median of 5 series of measurements (whose values span 0.5 eV). This design may miss by another amount.", "this_stack": {"electron_barrier_ev": 3.235, "hole_barrier_ev": 4.701, "r2scan_gap_at_one_k_point_ev": 1.301}, "mean_of_all_stacks": {"electron_barrier_ev": 2.913, "hole_barrier_ev": 5.023, "percent_with_a_gap": 100.0}, "partly_crystallised": false, "strongest_bragg_peak_of_the_cations": 0.232, "mean_atom_of_the_channel_faces": {"bonds_to_insulator_anions": 2.0, "bonds_to_insulator_cations": 0.062, "bonds_along_the_face": 0.0, "share_with_under_four_bonds": 0.0}, "largest_force_left_ev_angstrom": 0.055, "quench_ps": 13.8, "structure_from_learned_potential": {"lattice_angstrom": [[10.88, 0.0, 0.0], [0.0, 10.88, 0.0], [0.0, 0.0, 30.725]], "sites_fractional": [["Si", 0.9769, 0.9803, 0.4427], ["Si", 0.2674, 0.2686, 0.4418], ["Si", 0.9795, 0.4926, 0.4462], ["Si", 0.2598, 0.7953, 0.4284], ["Si", 0.4772, 0.9912, 0.4362], ["Si", 0.7649, 0.2865, 0.4552], ["Si", 0.4697, 0.4755, 0.4403], ["Si", 0.7694, 0.7715, 0.4404], ["Si", 0.1188, 0.378, 0.402], ["Si", 0.3755, 0.1366, 0.3949], ["Si", 0.1133, 0.8953, 0.3893], ["Si", 0.3697, 0.6281, 0.3983], ["Si", 0.6257, 0.3751, 0.4017], ["Si", 0.866, 0.1347, 0.4063], ["Si", 0.6247, 0.8776, 0.3977], ["Si", 0.8761, 0.6274, 0.3984], ["Si", 0.9967, 0.2487, 0.3574], ["Si", 0.2538, 0.0104, 0.3508], ["Si", 0.999, 0.7486, 0.3523], ["Si", 0.2448, 0.4999, 0.3551], ["Si", 0.5073, 0.2546, 0.3534], ["Si", 0.751, 0.0071, 0.3561], ["Si", 0.5012, 0.7485, 0.3542], ["Si", 0.7489, 0.5008, 0.3554], ["Si", 0.125, 0.125, 0.3098], ["Si", 0.375, 0.375, 0.3098], ["Si", 0.125, 0.625, 0.3098], ["Si", 0.375, 0.875, 0.3098], ["Si", 0.625, 0.125, 0.3098], ["Si", 0.875, 0.375, 0.3098], ["Si", 0.625, 0.625, 0.3098], ["Si", 0.875, 0.875, 0.3098], ["Si", 0.0, 0.0, 0.2656], ["Si", 0.25, 0.25, 0.2656], ["Si", 0.0, 0.5, 0.2656], ["Si", 0.25, 0.75, 0.2656], ["Si", 0.5, 0.0, 0.2656], ["Si", 0.75, 0.25, 0.2656], ["Si", 0.5, 0.5, 0.2656], ["Si", 0.75, 0.75, 0.2656], ["Si", 0.125, 0.375, 0.2213], ["Si", 0.375, 0.125, 0.2213], ["Si", 0.125, 0.875, 0.2213], ["Si", 0.375, 0.625, 0.2213], ["Si", 0.625, 0.375, 0.2213], ["Si", 0.875, 0.125, 0.2213], ["Si", 0.625, 0.875, 0.2213], ["Si", 0.875, 0.625, 0.2213], ["Si", 0.0, 0.25, 0.177], ["Si", 0.25, 0.0, 0.177], ["Si", 0.0, 0.75, 0.177], ["Si", 0.25, 0.5, 0.177], ["Si", 0.5, 0.25, 0.177], ["Si", 0.75, 0.0, 0.177], ["Si", 0.5, 0.75, 0.177], ["Si", 0.75, 0.5, 0.177], ["Si", 0.125, 0.125, 0.1328], ["Si", 0.375, 0.375, 0.1328], ["Si", 0.125, 0.625, 0.1328], ["Si", 0.375, 0.875, 0.1328], ["Si", 0.625, 0.125, 0.1328], ["Si", 0.875, 0.375, 0.1328], ["Si", 0.625, 0.625, 0.1328], ["Si", 0.875, 0.875, 0.1328], ["Si", 0.0018, 0.9941, 0.0848], ["Si", 0.2558, 0.2431, 0.0867], ["Si", 0.0039, 0.4978, 0.0891], ["Si", 0.2501, 0.746, 0.0907], ["Si", 0.4963, 0.0055, 0.0883], ["Si", 0.7573, 0.2428, 0.0862], ["Si", 0.5065, 0.4947, 0.0891], ["Si", 0.7546, 0.7486, 0.0865], ["Si", 0.13, 0.371, 0.0458], ["Si", 0.3814, 0.1271, 0.037], ["Si", 0.1275, 0.8565, 0.0426], ["Si", 0.3778, 0.6216, 0.0494], ["Si", 0.6304, 0.3721, 0.0434], ["Si", 0.8814, 0.1167, 0.0367], ["Si", 0.6203, 0.8776, 0.0465], ["Si", 0.8892, 0.624, 0.0421], ["Si", 0.99, 0.2772, 0.9973], ["Si", 0.2717, 0.9631, 0.0022], ["Si", 0.0463, 0.6981, 0.9922], ["Si", 0.2582, 0.4988, 0.0044], ["Si", 0.5344, 0.2407, 0.9915], ["Si", 0.7177, 0.012, 0.9979], ["Si", 0.478, 0.7631, 0.0054], ["Si", 0.7796, 0.4795, 0.0027], ["O", 0.048, 0.5755, 0.4852], ["O", 0.6901, 0.7284, 0.9042], ["O", 0.2186, 0.196, 0.4846], ["Si", 0.8692, 0.8601, 0.6504], ["O", 0.6003, 0.8462, 0.7391], ["O", 0.0994, 0.1596, 0.5582], ["O", 0.8429, 0.195, 0.8038], ["O", 0.0428, 0.3836, 0.534], ["Si", 0.6817, 0.8797, 0.909], ["O", 0.6192, 0.4328, 0.6565], ["O", 0.3958, 0.75, 0.8599], ["O", 0.6125, 0.6028, 0.7192], ["Si", 0.304, 0.634, 0.8699], ["O", 0.1294, 0.3058, 0.868], ["Si", 0.874, 0.0881, 0.7666], ["O", 0.0454, 0.0297, 0.4868], ["O", 0.899, 0.9704, 0.7986], ["O", 0.3494, 0.5657, 0.9132], ["O", 0.5699, 0.2075, 0.6806], ["O", 0.0097, 0.4834, 0.9077], ["O", 0.4886, 0.1314, 0.766], ["O", 0.5313, 0.3147, 0.9442], ["O", 0.3579, 0.8977, 0.4477], ["O", 0.5975, 0.6228, 0.5568], ["O", 0.6749, 0.3287, 0.7663], ["Si", 0.5738, 0.7048, 0.7567], ["O", 0.1301, 0.3277, 0.7539], ["Si", 0.5799, 0.6534, 0.5051], ["O", 0.2804, 0.9202, 0.8946], ["O", 0.3096, 0.1902, 0.8224], ["O", 0.1835, 0.7808, 0.6219], ["Si", 0.2867, 0.997, 0.7178], ["O", 0.7397, 0.5322, 0.954], ["O", 0.7372, 0.9197, 0.9568], ["O", 0.5377, 0.5248, 0.4838], ["O", 0.2066, 0.5597, 0.754], ["O", 0.7723, 0.8144, 0.5535], ["O", 0.0003, 0.7135, 0.9423], ["Si", 0.9986, 0.2653, 0.5642], ["Si", 0.0246, 0.6323, 0.897], ["O", 0.8307, 0.7936, 0.6954], ["Sc", 0.8532, 0.5843, 0.815], ["O", 0.7964, 0.2688, 0.6617], ["O", 0.4154, 0.9878, 0.6929], ["Sc", 0.8965, 0.0664, 0.8612], ["O", 0.8874, 0.2657, 0.8922], ["O", 0.9931, 0.504, 0.7175], ["O", 0.3194, 0.5468, 0.8275], ["Si", 0.6913, 0.9143, 0.581], ["O", 0.9079, 0.578, 0.5628], ["Si", 0.6652, 0.5682, 0.6725], ["O", 0.9939, 0.1289, 0.7401], ["O", 0.611, 0.6699, 0.6382], ["Si", 0.7308, 0.2987, 0.8132], ["O", 0.2707, 0.1492, 0.9061], ["Si", 0.1879, 0.0265, 0.9115], ["O", 0.5504, 0.8507, 0.5838], ["O", 0.2986, 0.987, 0.7706], ["Si", 0.9224, 0.6472, 0.7083], ["Si", 0.1059, 0.6999, 0.5066], ["O", 0.0031, 0.489, 0.8015], ["O", 0.2224, 0.6895, 0.5395], ["Si", 0.4237, 0.4344, 0.9237], ["O", 0.8718, 0.3938, 0.463], ["Si", 0.0196, 0.3344, 0.9031], ["O", 0.875, 0.8728, 0.4555], ["Si", 0.2348, 0.6711, 0.5918], ["O", 0.2252, 0.132, 0.7109], ["Sc", 0.5739, 0.0268, 0.717], ["O", 0.3677, 0.3741, 0.4562], ["O", 0.8958, 0.6858, 0.7585], ["Si", 0.1049, 0.2141, 0.7207], ["Si", 0.7199, 0.1907, 0.5534], ["O", 0.3771, 0.8623, 0.9859], ["Sc", 0.5175, 0.3034, 0.7394], ["O", 0.8711, 0.3678, 0.9874], ["O", 0.648, 0.2586, 0.5936], ["O", 0.5639, 0.5039, 0.9057], ["O", 0.9194, 0.6715, 0.8635], ["O", 0.0018, 0.9275, 0.6553], ["Si", 0.6314, 0.6178, 0.932], ["O", 0.4464, 0.9869, 0.8357], ["O", 0.1567, 0.5971, 0.9853], ["Si", 0.0232, 0.487, 0.5727], ["O", 0.3841, 0.6656, 0.6001], ["O", 0.3733, 0.3502, 0.8835], ["Si", 0.1109, 0.8255, 0.666], ["O", 0.1416, 0.5503, 0.5962], ["O", 0.1783, 0.0062, 0.9638], ["O", 0.5136, 0.0286, 0.4854], ["O", 0.0459, 0.7036, 0.6852], ["O", 0.9049, 0.7522, 0.6159], ["O", 0.7629, 0.9555, 0.8751], ["Si", 0.3438, 0.5524, 0.7757], ["Sc", 0.4173, 0.9162, 0.5209], ["Si", 0.2704, 0.253, 0.869], ["O", 0.7052, 0.2435, 0.5031], ["O", 0.6507, 0.238, 0.8526], ["O", 0.6334, 0.1288, 0.9809], ["O", 0.9997, 0.7745, 0.5325], ["Sc", 0.9294, 0.3807, 0.6699], ["O", 0.5433, 0.6775, 0.9682], ["Sc", 0.7049, 0.3481, 0.8977], ["O", 0.0616, 0.2704, 0.6755], ["Si", 0.8918, 0.7291, 0.5649], ["O", 0.8183, 0.5656, 0.6756], ["O", 0.4116, 0.4328, 0.7566], ["Si", 0.1582, 0.0895, 0.5154], ["Si", 0.3841, 0.0763, 0.8004], ["O", 0.5338, 0.9061, 0.9066], ["O", 0.6805, 0.0447, 0.5563], ["O", 0.4309, 0.674, 0.7662], ["O", 0.2565, 0.9907, 0.531], ["Si", 0.0868, 0.4706, 0.76], ["O", 0.7666, 0.4276, 0.8385], ["O", 0.9797, 0.3713, 0.6049], ["Si", 0.6572, 0.2865, 0.6474], ["O", 0.762, 0.0354, 0.7369], ["O", 0.4763, 0.7556, 0.5018], ["O", 0.3478, 0.42, 0.9718], ["Sc", 0.786, 0.8429, 0.763], ["O", 0.2002, 0.8864, 0.7006], ["O", 0.0563, 0.0314, 0.8879], ["Si", 0.4146, 0.8912, 0.8748], ["O", 0.6822, 0.7004, 0.7936], ["O", 0.8676, 0.2006, 0.5603], ["O", 0.1598, 0.6663, 0.8777], ["O", 0.7541, 0.9361, 0.6288], ["O", 0.7079, 0.695, 0.4811], ["O", 0.1633, 0.7762, 0.468], ["Si", 0.5302, 0.698, 0.5956], ["O", 0.0589, 0.2714, 0.9502]]}, "structure_after_r2scan": {"lattice_angstrom": [[10.88, 0.0, 0.0], [0.0, 10.88, 0.0], [0.0, 0.0, 30.725]], "sites_fractional": [["Si", 0.9764, 0.9804, 0.4433], ["Si", 0.2677, 0.2691, 0.4427], ["Si", 0.9787, 0.4931, 0.4466], ["Si", 0.259, 0.7952, 0.4289], ["Si", 0.4776, 0.9917, 0.4363], ["Si", 0.7647, 0.2884, 0.4551], ["Si", 0.4693, 0.475, 0.4412], ["Si", 0.7699, 0.7722, 0.4411], ["Si", 0.1188, 0.378, 0.4028], ["Si", 0.3744, 0.1369, 0.3954], ["Si", 0.1131, 0.8952, 0.3896], ["Si", 0.3691, 0.6278, 0.3996], ["Si", 0.6246, 0.376, 0.402], ["Si", 0.8659, 0.1353, 0.4069], ["Si", 0.6245, 0.8774, 0.3983], ["Si", 0.8758, 0.6283, 0.3988], ["Si", 0.997, 0.249, 0.3574], ["Si", 0.2534, 0.0102, 0.3509], ["Si", 0.9991, 0.7487, 0.3523], ["Si", 0.2452, 0.4999, 0.3554], ["Si", 0.5069, 0.2542, 0.3534], ["Si", 0.751, 0.0067, 0.3562], ["Si", 0.5006, 0.748, 0.3546], ["Si", 0.749, 0.5007, 0.3554], ["Si", 0.125, 0.125, 0.3098], ["Si", 0.375, 0.375, 0.3098], ["Si", 0.125, 0.625, 0.3098], ["Si", 0.375, 0.875, 0.3098], ["Si", 0.625, 0.125, 0.3098], ["Si", 0.875, 0.375, 0.3098], ["Si", 0.625, 0.625, 0.3098], ["Si", 0.875, 0.875, 0.3098], ["Si", 0.0, 0.0, 0.2656], ["Si", 0.25, 0.25, 0.2656], ["Si", 0.0, 0.5, 0.2656], ["Si", 0.25, 0.75, 0.2656], ["Si", 0.5, 0.0, 0.2656], ["Si", 0.75, 0.25, 0.2656], ["Si", 0.5, 0.5, 0.2656], ["Si", 0.75, 0.75, 0.2656], ["Si", 0.125, 0.375, 0.2213], ["Si", 0.375, 0.125, 0.2213], ["Si", 0.125, 0.875, 0.2213], ["Si", 0.375, 0.625, 0.2213], ["Si", 0.625, 0.375, 0.2213], ["Si", 0.875, 0.125, 0.2213], ["Si", 0.625, 0.875, 0.2213], ["Si", 0.875, 0.625, 0.2213], ["Si", 0.0, 0.25, 0.177], ["Si", 0.25, 0.0, 0.177], ["Si", 0.0, 0.75, 0.177], ["Si", 0.25, 0.5, 0.177], ["Si", 0.5, 0.25, 0.177], ["Si", 0.75, 0.0, 0.177], ["Si", 0.5, 0.75, 0.177], ["Si", 0.75, 0.5, 0.177], ["Si", 0.125, 0.125, 0.1328], ["Si", 0.375, 0.375, 0.1328], ["Si", 0.125, 0.625, 0.1328], ["Si", 0.375, 0.875, 0.1328], ["Si", 0.625, 0.125, 0.1328], ["Si", 0.875, 0.375, 0.1328], ["Si", 0.625, 0.625, 0.1328], ["Si", 0.875, 0.875, 0.1328], ["Si", 0.0017, 0.9939, 0.0854], ["Si", 0.2553, 0.243, 0.0872], ["Si", 0.0033, 0.4982, 0.0896], ["Si", 0.2495, 0.7462, 0.0912], ["Si", 0.496, 0.0053, 0.0884], ["Si", 0.7569, 0.2432, 0.0865], ["Si", 0.506, 0.4953, 0.0898], ["Si", 0.7542, 0.7488, 0.0871], ["Si", 0.1282, 0.3705, 0.0466], ["Si", 0.3793, 0.1266, 0.0372], ["Si", 0.1253, 0.8562, 0.0434], ["Si", 0.3771, 0.6211, 0.0503], ["Si", 0.6291, 0.3732, 0.0442], ["Si", 0.8806, 0.1159, 0.0372], ["Si", 0.6198, 0.8761, 0.047], ["Si", 0.8881, 0.6249, 0.0426], ["Si", 0.9874, 0.2775, 0.9988], ["Si", 0.2697, 0.962, 0.0034], ["Si", 0.0459, 0.6975, 0.9942], ["Si", 0.2568, 0.4985, 0.0061], ["Si", 0.534, 0.2397, 0.9938], ["Si", 0.7166, 0.0116, 0.9993], ["Si", 0.4756, 0.7633, 0.0066], ["Si", 0.7784, 0.4797, 0.0039], ["O", 0.047, 0.5764, 0.4863], ["O", 0.687, 0.7296, 0.9052], ["O", 0.2189, 0.1966, 0.4857], ["Si", 0.8659, 0.8592, 0.6504], ["O", 0.5972, 0.8478, 0.7404], ["O", 0.0983, 0.1598, 0.559], ["O", 0.8382, 0.1974, 0.8047], ["O", 0.0406, 0.3825, 0.5333], ["Si", 0.6783, 0.8811, 0.9098], ["O", 0.6163, 0.4345, 0.6577], ["O", 0.3951, 0.7474, 0.8623], ["O", 0.6097, 0.605, 0.7202], ["Si", 0.3025, 0.6317, 0.8716], ["O", 0.1291, 0.3054, 0.8696], ["Si", 0.8708, 0.091, 0.7675], ["O", 0.0438, 0.0305, 0.4877], ["O", 0.8963, 0.9732, 0.7993], ["O", 0.3471, 0.5626, 0.9148], ["O", 0.5697, 0.209, 0.6814], ["O", 0.0076, 0.482, 0.9097], ["O", 0.4862, 0.1309, 0.767], ["O", 0.5316, 0.3148, 0.9463], ["O", 0.3578, 0.8975, 0.4486], ["O", 0.5993, 0.6231, 0.5575], ["O", 0.6672, 0.3305, 0.7688], ["Si", 0.571, 0.7062, 0.7578], ["O", 0.1281, 0.3305, 0.7553], ["Si", 0.5809, 0.6525, 0.5055], ["O", 0.2771, 0.9198, 0.8945], ["O", 0.3084, 0.1868, 0.8244], ["O", 0.1824, 0.7791, 0.6224], ["Si", 0.2827, 0.0001, 0.7183], ["O", 0.7378, 0.5339, 0.9552], ["O", 0.7354, 0.9224, 0.957], ["O", 0.5394, 0.5232, 0.4847], ["O", 0.2037, 0.5626, 0.7562], ["O", 0.7729, 0.8172, 0.554], ["O", 0.9993, 0.7123, 0.9439], ["Si", 0.9972, 0.2651, 0.5641], ["Si", 0.0232, 0.6308, 0.8989], ["O", 0.8294, 0.796, 0.6963], ["Sc", 0.8507, 0.5855, 0.8164], ["O", 0.7955, 0.2744, 0.6628], ["O", 0.4122, 0.991, 0.6939], ["Sc", 0.8935, 0.0671, 0.8623], ["O", 0.8865, 0.2644, 0.8933], ["O", 0.991, 0.5071, 0.7187], ["O", 0.3192, 0.5449, 0.8292], ["Si", 0.6898, 0.9155, 0.581], ["O", 0.905, 0.5771, 0.5632], ["Si", 0.6623, 0.5702, 0.6733], ["O", 0.9919, 0.1318, 0.7418], ["O", 0.6084, 0.6712, 0.6391], ["Si", 0.7266, 0.3006, 0.8151], ["O", 0.2678, 0.1478, 0.9081], ["Si", 0.185, 0.0248, 0.9125], ["O", 0.5503, 0.8509, 0.5847], ["O", 0.294, 0.988, 0.771], ["Si", 0.92, 0.6509, 0.7095], ["Si", 0.1053, 0.7018, 0.5068], ["O", 0.9995, 0.4896, 0.8027], ["O", 0.2232, 0.6918, 0.5396], ["Si", 0.4229, 0.4321, 0.9255], ["O", 0.8705, 0.3964, 0.4646], ["Si", 0.0185, 0.3331, 0.9046], ["O", 0.8757, 0.8723, 0.4573], ["Si", 0.2346, 0.6714, 0.5915], ["O", 0.2228, 0.136, 0.7123], ["Sc", 0.5716, 0.0275, 0.7173], ["O", 0.3678, 0.3739, 0.4582], ["O", 0.8937, 0.6886, 0.7599], ["Si", 0.102, 0.2173, 0.7221], ["Si", 0.7185, 0.1926, 0.5535], ["O", 0.3746, 0.8613, 0.9867], ["Sc", 0.5133, 0.3038, 0.7398], ["O", 0.8687, 0.3676, 0.9878], ["O", 0.6471, 0.2598, 0.5944], ["O", 0.562, 0.5037, 0.9071], ["O", 0.9181, 0.6699, 0.8652], ["O", 0.9987, 0.9267, 0.6542], ["Si", 0.6288, 0.6187, 0.933], ["O", 0.4445, 0.9817, 0.8354], ["O", 0.1569, 0.5975, 0.9866], ["Si", 0.0221, 0.487, 0.5716], ["O", 0.3837, 0.6649, 0.6006], ["O", 0.3732, 0.3471, 0.8853], ["Si", 0.1086, 0.8266, 0.6657], ["O", 0.1405, 0.5507, 0.5954], ["O", 0.1757, 0.0023, 0.9646], ["O", 0.5134, 0.0279, 0.4859], ["O", 0.0442, 0.706, 0.6864], ["O", 0.8991, 0.7483, 0.6168], ["O", 0.7584, 0.9562, 0.8752], ["Si", 0.3413, 0.553, 0.7773], ["Sc", 0.4131, 0.9153, 0.5195], ["Si", 0.2695, 0.251, 0.8708], ["O", 0.7048, 0.246, 0.5035], ["O", 0.6493, 0.2394, 0.8551], ["O", 0.6334, 0.1291, 0.9824], ["O", 0.0006, 0.7741, 0.5344], ["Sc", 0.929, 0.3865, 0.6694], ["O", 0.5402, 0.6777, 0.9692], ["Sc", 0.7037, 0.349, 0.9002], ["O", 0.0586, 0.2744, 0.6771], ["Si", 0.8899, 0.7285, 0.5653], ["O", 0.8151, 0.568, 0.6774], ["O", 0.4074, 0.4331, 0.7577], ["Si", 0.1571, 0.0899, 0.5159], ["Si", 0.3819, 0.0742, 0.8011], ["O", 0.5302, 0.9081, 0.9078], ["O", 0.6789, 0.0467, 0.5572], ["O", 0.4289, 0.6743, 0.7681], ["O", 0.2544, 0.9913, 0.5324], ["Si", 0.0838, 0.4731, 0.7611], ["O", 0.7638, 0.4291, 0.8403], ["O", 0.9812, 0.3721, 0.6047], ["Si", 0.6562, 0.2886, 0.648], ["O", 0.7585, 0.0383, 0.7381], ["O", 0.4763, 0.7537, 0.5031], ["O", 0.3468, 0.4191, 0.9736], ["Sc", 0.7837, 0.8447, 0.7643], ["O", 0.1959, 0.8908, 0.7003], ["O", 0.053, 0.0316, 0.8891], ["Si", 0.4121, 0.89, 0.8757], ["O", 0.6795, 0.7018, 0.7946], ["O", 0.8658, 0.2012, 0.5613], ["O", 0.1585, 0.664, 0.8794], ["O", 0.7511, 0.9361, 0.6294], ["O", 0.7094, 0.696, 0.4823], ["O", 0.1621, 0.7801, 0.4689], ["Si", 0.5298, 0.6987, 0.5956], ["O", 0.0575, 0.2708, 0.9517]]}, "definitions": "The barrier for holes is the channel's valence edge less the insulator's, and that for electrons is the insulator's conduction edge less the channel's. By our own rule, the glass's valence edge passes over one filled level for every 20 anions, which in oxides usually puts it 0.2 to 0.7 eV under the highest, and with nitrogen can put it further. Its conduction edge passes over up to as many empty levels that are spread over fewer than ten atoms.", "run_times": ["r²SCAN and HSE06 on the channel's crystal in our DFT code (8 atoms): 26 s on 16 vCPUs (Intel Xeon).", "melt, quench and vibrations of the glass with PET-MAD, 6 runs (116 atoms): 1,742 to 3,213 s each on 4 vCPUs (AMD EPYC, Intel Xeon).", "r²SCAN relaxation of the glass in our DFT code, 6 runs (116 atoms): 104 to 599 s each on 16 vCPUs (AMD EPYC, Intel Xeon).", "levels of the glass in our DFT code, once with HSE06 and twice with dielectric-dependent PBE0, 6 runs (116 atoms): 260 to 508 s each on 16 vCPUs (AMD EPYC, Intel Xeon).", "melt and quench of the insulator on the channel with PET-MAD, 10 runs (220 atoms): 577 to 1,751 s each on 16 vCPUs (AMD EPYC, Intel Xeon).", "r²SCAN relaxation of the stack in our DFT code, 10 runs (220 atoms): 93 to 541 s each on 16 vCPUs (AMD EPYC, Intel Xeon)."]}